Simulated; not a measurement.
{"material": "amorphous Ta₀.₉Sr₀.₁O₂.₃₅ on 4H-SiC", "family": "amorphous insulators on GaN and silicon carbide", "design": {"channel": "4H-SiC", "host": "Ta", "guest": "Sr", "share": 0.1, "nitrogen": 0}, "what": "one periodic stack of amorphous Ta₀.₉Sr₀.₁O₂.₃₅ and 4H-SiC(0001), with two interfaces", "formula": "Sr3Ta26C120H24O80Si120", "method": "Quenched from the melt with the learned potential PET-MAD, and partly relaxed in r²SCAN with the channel's inner planes held. The barriers use this stack's line-up, HSE06 edges for the channel, and dielectric-dependent PBE0 edges for the vibrating glass. The channel is two mirrored halves, whose backs are capped with hydrogen and face each other across a gap.", "check_against_measurements": {"summary": "Barriers for holes were compared with 18 photoemission values from three groups, mostly of simple oxides on GaN. A change of insulator within one group's values was 0.63 eV off, against 1.03 eV for predicting no change, but among the metal oxides alone it was hardly better than predicting no change. Barriers for electrons failed the same check (1.6 eV off, no better than no change), and oxynitrides, the interface's own dipole and the other properties are unchecked.", "properties": {"barrier for holes": {"bar": "missed, with an error in a change of 0.63 eV, where 0.5 was allowed and predicting no change gives 1.03", "least_change_taken_as_resolved": "0.65 eV"}}, "failed": {"barrier for electrons": "an error in a change of 1.63 eV, against a bar of 0.50 and 1.60 for predicting no change"}}, "known_limit": "Against 12 measured cases on GaN and SiC, ten of this method's conduction edges were within about 0.8 eV, as often high as low. MgO's was about 3 eV too low, and that of an oxide of Al and Ti 1.5 eV too high. So a change in the barrier for electrons between insulators was no better than predicting none.", "caveats": ["By our own rule, a cell is partly crystallised if its cations' strongest Bragg peak is over half a perfect crystal's. Glassy ones have 0.15 to 0.4 of it, and some lie between.", "The hybrid's gaps of these glasses can miss those of real films by about 2 eV either way. Silica's is 9.9 eV against a measured 8.9 (Afanas'ev and Stesmans, 2000), and MgO's barriers on GaN are 2.3 eV for holes and 0.1 for electrons, against a measured 1.2 and 2.8 (Supardan and colleagues, 2019)."], "quench_ps": 13.8, "partly_crystallised": false, "strongest_bragg_peak_of_the_cations": 0.293, "barriers_ev": {"electrons": 0.476, "holes": 2.122}, "r2scan_gap_at_one_k_point_ev": 2.563, "largest_force_left_ev_angstrom": 0.071, "structure_from_learned_potential": {"lattice_angstrom": [[9.228, 5.328, 0.0], [-9.228, 5.328, 0.0], [0.0, 0.0, 45.828]], "sites_fractional": [["Si", 0.9997, 0.503, 0.5971], ["Si", 0.1623, 0.8351, 0.5984], ["Si", 0.9974, 0.0006, 0.5976], ["Si", 0.1588, 0.3334, 0.5991], ["Si", 0.3308, 0.6662, 0.5984], ["Si", 0.3277, 0.1645, 0.5984], ["Si", 0.4943, 0.4994, 0.5985], ["Si", 0.6601, 0.8313, 0.5984], ["Si", 0.4955, 0.9998, 0.597], ["Si", 0.6618, 0.3352, 0.5978], ["Si", 0.8281, 0.6628, 0.599], ["Si", 0.8295, 0.1688, 0.5976], ["C", 0.1662, 0.6699, 0.5847], ["C", 0.3298, 0.9995, 0.5839], ["C", 0.1631, 0.1687, 0.5845], ["C", 0.3278, 0.4981, 0.5848], ["C", 0.4964, 0.8334, 0.584], ["C", 0.4946, 0.3331, 0.5847], ["C", 0.663, 0.6656, 0.5848], ["C", 0.8285, 0.9999, 0.5855], ["C", 0.6628, 0.1675, 0.5846], ["C", 0.8308, 0.4996, 0.5841], ["C", 0.9941, 0.8311, 0.5846], ["C", 0.9956, 0.3335, 0.5837], ["Si", 0.1669, 0.6676, 0.5433], ["Si", 0.3325, 0.9997, 0.543], ["Si", 0.1664, 0.1676, 0.5433], ["Si", 0.3321, 0.4992, 0.5434], ["Si", 0.4992, 0.8331, 0.543], ["Si", 0.4988, 0.3334, 0.5433], ["Si", 0.6662, 0.6664, 0.5434], ["Si", 0.8324, 0.9999, 0.5435], ["Si", 0.6662, 0.1671, 0.5431], ["Si", 0.8329, 0.5001, 0.5431], ["Si", 0.9987, 0.8325, 0.5434], ["Si", 0.9994, 0.3332, 0.5429], ["C", 0.1667, 0.5, 0.5294], ["C", 0.3333, 0.8333, 0.5294], ["C", 0.1667, 1.0, 0.5294], ["C", 0.3333, 0.3333, 0.5294], ["C", 0.5, 0.6667, 0.5294], ["C", 0.5, 0.1667, 0.5294], ["C", 0.6667, 0.5, 0.5294], ["C", 0.8333, 0.8333, 0.5294], ["C", 0.6667, 1.0, 0.5294], ["C", 0.8333, 0.3333, 0.5294], ["C", 0.0, 0.6667, 0.5294], ["C", 0.0, 0.1667, 0.5294], ["Si", 0.1667, 0.5, 0.4881], ["Si", 0.3333, 0.8333, 0.4881], ["Si", 0.1667, 1.0, 0.4881], ["Si", 0.3333, 0.3333, 0.4881], ["Si", 0.5, 0.6667, 0.4881], ["Si", 0.5, 0.1667, 0.4881], ["Si", 0.6667, 0.5, 0.4881], ["Si", 0.8333, 0.8333, 0.4881], ["Si", 0.6667, 1.0, 0.4881], ["Si", 0.8333, 0.3333, 0.4881], ["Si", 0.0, 0.6667, 0.4881], ["Si", 0.0, 0.1667, 0.4881], ["C", 0.1667, 0.6667, 0.4743], ["C", 0.3333, 0.0, 0.4743], ["C", 0.1667, 0.1667, 0.4743], ["C", 0.3333, 0.5, 0.4743], ["C", 0.5, 0.8333, 0.4743], ["C", 0.5, 0.3333, 0.4743], ["C", 0.6667, 0.6667, 0.4743], ["C", 0.8333, 0.0, 0.4743], ["C", 0.6667, 0.1667, 0.4743], ["C", 0.8333, 0.5, 0.4743], ["C", 0.0, 0.8333, 0.4743], ["C", 0.0, 0.3333, 0.4743], ["Si", 0.1667, 0.6667, 0.4331], ["Si", 0.3333, 0.0, 0.4331], ["Si", 0.1667, 0.1667, 0.4331], ["Si", 0.3333, 0.5, 0.4331], ["Si", 0.5, 0.8333, 0.4331], ["Si", 0.5, 0.3333, 0.4331], ["Si", 0.6667, 0.6667, 0.4331], ["Si", 0.8333, 0.0, 0.4331], ["Si", 0.6667, 0.1667, 0.4331], ["Si", 0.8333, 0.5, 0.4331], ["Si", 0.0, 0.8333, 0.4331], ["Si", 0.0, 0.3333, 0.4331], ["C", 1.0, 0.5, 0.4195], ["C", 0.1667, 0.8333, 0.4195], ["C", 0.0, 0.0, 0.4195], ["C", 0.1667, 0.3333, 0.4195], ["C", 0.3333, 0.6667, 0.4195], ["C", 0.3333, 0.1667, 0.4195], ["C", 0.5, 0.5, 0.4195], ["C", 0.6667, 0.8333, 0.4195], ["C", 0.5, 1.0, 0.4195], ["C", 0.6667, 0.3333, 0.4195], ["C", 0.8333, 0.6667, 0.4195], ["C", 0.8333, 0.1667, 0.4195], ["Si", 1.0, 0.5, 0.3782], ["Si", 0.1667, 0.8333, 0.3782], ["Si", 0.0, 0.0, 0.3782], ["Si", 0.1667, 0.3333, 0.3782], ["Si", 0.3333, 0.6667, 0.3782], ["Si", 0.3333, 0.1667, 0.3782], ["Si", 0.5, 0.5, 0.3782], ["Si", 0.6667, 0.8333, 0.3782], ["Si", 0.5, 1.0, 0.3782], ["Si", 0.6667, 0.3333, 0.3782], ["Si", 0.8333, 0.6667, 0.3782], ["Si", 0.8333, 0.1667, 0.3782], ["C", 0.1667, 0.6667, 0.3645], ["C", 0.3333, 0.0, 0.3645], ["C", 0.1667, 0.1667, 0.3645], ["C", 0.3333, 0.5, 0.3645], ["C", 0.5, 0.8333, 0.3645], ["C", 0.5, 0.3333, 0.3645], ["C", 0.6667, 0.6667, 0.3645], ["C", 0.8333, 0.0, 0.3645], ["C", 0.6667, 0.1667, 0.3645], ["C", 0.8333, 0.5, 0.3645], ["C", 0.0, 0.8333, 0.3645], ["C", 0.0, 0.3333, 0.3645], ["H", 0.1667, 0.6667, 0.3411], ["H", 0.3333, 0.0, 0.3411], ["H", 0.1667, 0.1667, 0.3411], ["H", 0.3333, 0.5, 0.3411], ["H", 0.5, 0.8333, 0.3411], ["H", 0.5, 0.3333, 0.3411], ["H", 0.6667, 0.6667, 0.3411], ["H", 0.8333, 0.0, 0.3411], ["H", 0.6667, 0.1667, 0.3411], ["H", 0.8333, 0.5, 0.3411], ["H", 0.0, 0.8333, 0.3411], ["H", 0.0, 0.3333, 0.3411], ["Si", 0.0055, 0.5079, 0.0004], ["Si", 0.1708, 0.8365, 0.0004], ["Si", 0.0029, 0.0053, 0.9995], ["Si", 0.172, 0.3399, 0.0003], ["Si", 0.3367, 0.6711, 0.002], ["Si", 0.3324, 0.1696, 0.9991], ["Si", 0.501, 0.5048, 0.0001], ["Si", 0.6673, 0.8353, 0.0016], ["Si", 0.5013, 0.0027, 0.0015], ["Si", 0.6704, 0.3403, 0.9988], ["Si", 0.8363, 0.6691, 0.9995], ["Si", 0.8351, 0.1704, 0.9986], ["C", 0.1703, 0.6709, 0.0148], ["C", 0.3349, 0.0046, 0.0136], ["C", 0.1681, 0.1712, 0.0138], ["C", 0.3358, 0.5042, 0.0147], ["C", 0.5019, 0.8366, 0.0152], ["C", 0.5011, 0.3364, 0.0125], ["C", 0.6694, 0.6689, 0.0136], ["C", 0.8353, 0.0038, 0.0131], ["C", 0.6692, 0.1716, 0.0128], ["C", 0.8368, 0.5035, 0.0139], ["C", 0.0026, 0.8374, 0.0128], ["C", 0.0023, 0.3372, 0.0126], ["Si", 0.1671, 0.6673, 0.0554], ["Si", 0.3334, 0.0009, 0.0549], ["Si", 0.1669, 0.1674, 0.0548], ["Si", 0.3337, 0.5004, 0.0554], ["Si", 0.5001, 0.8337, 0.0557], ["Si", 0.5001, 0.3337, 0.0543], ["Si", 0.6671, 0.6667, 0.0549], ["Si", 0.8339, 0.001, 0.0547], ["Si", 0.6675, 0.168, 0.0545], ["Si", 0.8338, 0.5005, 0.0548], ["Si", 0.0003, 0.834, 0.0545], ["Si", 0.0001, 0.3338, 0.0545], ["C", 0.1667, 0.5, 0.0686], ["C", 0.3333, 0.8333, 0.0686], ["C", 0.1667, 1.0, 0.0686], ["C", 0.3333, 0.3333, 0.0686], ["C", 0.5, 0.6667, 0.0686], ["C", 0.5, 0.1667, 0.0686], ["C", 0.6667, 0.5, 0.0686], ["C", 0.8333, 0.8333, 0.0686], ["C", 0.6667, 1.0, 0.0686], ["C", 0.8333, 0.3333, 0.0686], ["C", 0.0, 0.6667, 0.0686], ["C", 0.0, 0.1667, 0.0686], ["Si", 0.1667, 0.5, 0.1099], ["Si", 0.3333, 0.8333, 0.1099], ["Si", 0.1667, 1.0, 0.1099], ["Si", 0.3333, 0.3333, 0.1099], ["Si", 0.5, 0.6667, 0.1099], ["Si", 0.5, 0.1667, 0.1099], ["Si", 0.6667, 0.5, 0.1099], ["Si", 0.8333, 0.8333, 0.1099], ["Si", 0.6667, 1.0, 0.1099], ["Si", 0.8333, 0.3333, 0.1099], ["Si", 0.0, 0.6667, 0.1099], ["Si", 0.0, 0.1667, 0.1099], ["C", 0.1667, 0.6667, 0.1236], ["C", 0.3333, 0.0, 0.1236], ["C", 0.1667, 0.1667, 0.1236], ["C", 0.3333, 0.5, 0.1236], ["C", 0.5, 0.8333, 0.1236], ["C", 0.5, 0.3333, 0.1236], ["C", 0.6667, 0.6667, 0.1236], ["C", 0.8333, 0.0, 0.1236], ["C", 0.6667, 0.1667, 0.1236], ["C", 0.8333, 0.5, 0.1236], ["C", 0.0, 0.8333, 0.1236], ["C", 0.0, 0.3333, 0.1236], ["Si", 0.1667, 0.6667, 0.1648], ["Si", 0.3333, 0.0, 0.1648], ["Si", 0.1667, 0.1667, 0.1648], ["Si", 0.3333, 0.5, 0.1648], ["Si", 0.5, 0.8333, 0.1648], ["Si", 0.5, 0.3333, 0.1648], ["Si", 0.6667, 0.6667, 0.1648], ["Si", 0.8333, 0.0, 0.1648], ["Si", 0.6667, 0.1667, 0.1648], ["Si", 0.8333, 0.5, 0.1648], ["Si", 0.0, 0.8333, 0.1648], ["Si", 0.0, 0.3333, 0.1648], ["C", 1.0, 0.5, 0.1784], ["C", 0.1667, 0.8333, 0.1784], ["C", 0.0, 0.0, 0.1784], ["C", 0.1667, 0.3333, 0.1784], ["C", 0.3333, 0.6667, 0.1784], ["C", 0.3333, 0.1667, 0.1784], ["C", 0.5, 0.5, 0.1784], ["C", 0.6667, 0.8333, 0.1784], ["C", 0.5, 1.0, 0.1784], ["C", 0.6667, 0.3333, 0.1784], ["C", 0.8333, 0.6667, 0.1784], ["C", 0.8333, 0.1667, 0.1784], ["Si", 1.0, 0.5, 0.2198], ["Si", 0.1667, 0.8333, 0.2198], ["Si", 0.0, 0.0, 0.2198], ["Si", 0.1667, 0.3333, 0.2198], ["Si", 0.3333, 0.6667, 0.2198], ["Si", 0.3333, 0.1667, 0.2198], ["Si", 0.5, 0.5, 0.2198], ["Si", 0.6667, 0.8333, 0.2198], ["Si", 0.5, 1.0, 0.2198], ["Si", 0.6667, 0.3333, 0.2198], ["Si", 0.8333, 0.6667, 0.2198], ["Si", 0.8333, 0.1667, 0.2198], ["C", 0.1667, 0.6667, 0.2335], ["C", 0.3333, 0.0, 0.2335], ["C", 0.1667, 0.1667, 0.2335], ["C", 0.3333, 0.5, 0.2335], ["C", 0.5, 0.8333, 0.2335], ["C", 0.5, 0.3333, 0.2335], ["C", 0.6667, 0.6667, 0.2335], ["C", 0.8333, 0.0, 0.2335], ["C", 0.6667, 0.1667, 0.2335], ["C", 0.8333, 0.5, 0.2335], ["C", 0.0, 0.8333, 0.2335], ["C", 0.0, 0.3333, 0.2335], ["H", 0.1667, 0.6667, 0.2569], ["H", 0.3333, 0.0, 0.2569], ["H", 0.1667, 0.1667, 0.2569], ["H", 0.3333, 0.5, 0.2569], ["H", 0.5, 0.8333, 0.2569], ["H", 0.5, 0.3333, 0.2569], ["H", 0.6667, 0.6667, 0.2569], ["H", 0.8333, 0.0, 0.2569], ["H", 0.6667, 0.1667, 0.2569], ["H", 0.8333, 0.5, 0.2569], ["H", 0.0, 0.8333, 0.2569], ["H", 0.0, 0.3333, 0.2569], ["Ta", 0.5173, 0.6087, 0.8341], ["O", 0.8162, 0.6385, 0.6348], ["O", 0.463, 0.8056, 0.6829], ["O", 0.1568, 0.8498, 0.6338], ["O", 0.4998, 0.0025, 0.8681], ["Ta", 0.9225, 0.5532, 0.7288], ["O", 0.1557, 0.0296, 0.907], ["O", 0.1791, 0.8249, 0.9649], ["O", 0.5013, 0.0885, 0.8161], ["Ta", 0.9735, 0.3392, 0.6564], ["O", 0.2023, 0.5398, 0.9187], ["O", 0.7539, 0.0931, 0.819], ["O", 0.098, 0.5618, 0.7087], ["O", 0.3107, 0.3343, 0.9156], ["O", 0.2785, 0.3576, 0.737], ["O", 0.5963, 0.6437, 0.7958], ["O", 0.6579, 0.7379, 0.7381], ["O", 0.0238, 0.1947, 0.9153], ["O", 0.6623, 0.6862, 0.6804], ["O", 0.2988, 0.9702, 0.6827], ["O", 0.3561, 0.1805, 0.7273], ["Ta", 0.4967, 0.6653, 0.6592], ["O", 0.6548, 0.3479, 0.633], ["O", 0.3407, 0.6742, 0.9655], ["Ta", 0.6713, 0.1427, 0.8492], ["O", 0.8378, 0.1732, 0.9629], ["O", 0.0439, 0.3068, 0.822], ["O", 0.9235, 0.8432, 0.7415], ["O", 0.0068, 0.6623, 0.9149], ["O", 0.8327, 0.394, 0.674], ["Ta", 0.4801, 0.2594, 0.8259], ["Ta", 0.3442, 0.4959, 0.9365], ["Ta", 0.7891, 0.1632, 0.7173], ["O", 0.8584, 0.3682, 0.9198], ["Ta", 0.3899, 0.7198, 0.8799], ["O", 0.1915, 0.3543, 0.9644], ["Ta", 0.9288, 0.0865, 0.8066], ["O", 0.1313, 0.336, 0.6349], ["O", 0.0678, 0.6874, 0.7556], ["Sr", 0.9144, 0.6969, 0.8623], ["O", 0.847, 0.6176, 0.6985], ["Sr", 0.5435, 0.8663, 0.7765], ["O", 0.6737, 0.0038, 0.9176], ["Sr", 0.1798, 0.2463, 0.8656], ["O", 0.1127, 0.4446, 0.7613], ["O", 0.8009, 0.9922, 0.7031], ["Ta", 0.4659, 0.974, 0.673], ["O", 0.8374, 0.3537, 0.7326], ["Ta", 0.7293, 0.4887, 0.6642], ["O", 0.834, 0.6586, 0.9642], ["Ta", 0.2371, 0.5269, 0.7266], ["O", 0.5011, 0.988, 0.966], ["Ta", 0.1353, 0.4808, 0.8014], ["O", 0.3391, 0.5384, 0.8675], ["O", 0.834, 0.1838, 0.6342], ["O", 0.7112, 0.5279, 0.9067], ["O", 0.1989, 0.9834, 0.774], ["Ta", 0.8159, 0.8265, 0.7068], ["Ta", 0.1633, 0.1407, 0.9359], ["O", 0.3082, 0.8338, 0.8033], ["Ta", 0.7665, 0.72, 0.7694], ["O", 0.5484, 0.3891, 0.6857], ["O", 0.0882, 0.165, 0.778], ["Ta", 0.1609, 0.6829, 0.9367], ["Ta", 0.8104, 0.5119, 0.9353], ["O", 0.3459, 0.6642, 0.6337], ["O", 0.1315, 0.8753, 0.8334], ["O", 0.3637, 0.6921, 0.7426], ["O", 0.4882, 0.6854, 0.9167], ["O", 0.9126, 0.7404, 0.8001], ["O", 0.3125, 0.1611, 0.9637], ["O", 0.6136, 0.1133, 0.6966], ["O", 0.2468, 0.7535, 0.8638], ["O", 0.6824, 0.3603, 0.9635], ["O", 0.436, 0.4006, 0.839], ["O", 0.8111, 0.1877, 0.8774], ["O", 0.0538, 0.5935, 0.812], ["O", 0.4942, 0.5138, 0.6346], ["O", 0.7352, 0.0848, 0.7526], ["O", 0.0221, 0.5326, 0.9647], ["O", 0.4854, 0.5117, 0.9645], ["O", 0.9792, 0.2709, 0.6941], ["Ta", 0.2565, 0.172, 0.7625], ["O", 0.3322, 0.1245, 0.8489], ["O", 0.0141, 0.0195, 0.9639], ["Ta", 0.3591, 0.3227, 0.7005], ["O", 0.523, 0.7893, 0.849], ["O", 0.9958, 0.8978, 0.685], ["O", 0.651, 0.8337, 0.9661], ["O", 0.3279, 0.5737, 0.8094], ["Ta", 0.1493, 0.9965, 0.6585], ["Ta", 0.8505, 0.1925, 0.9206], ["O", 0.4996, 0.0043, 0.6332], ["O", 0.7795, 0.5558, 0.7555], ["O", 0.682, 0.6579, 0.853], ["Ta", 0.325, 0.9285, 0.8392], ["O", 0.6382, 0.8169, 0.6338], ["O", 0.9875, 0.0366, 0.8384], ["O", 0.0103, 0.5052, 0.6326], ["O", 0.3511, 0.5077, 0.691], ["O", 0.8063, 0.9118, 0.7878], ["O", 0.6664, 0.3215, 0.8442], ["Ta", 0.1015, 0.7848, 0.7916], ["O", 0.3127, 0.1457, 0.6332], ["Ta", 0.5302, 0.8655, 0.9405], ["O", 0.4143, 0.272, 0.7875], ["O", 0.3503, 0.8216, 0.9177], ["O", 0.0102, 0.0037, 0.6329], ["O", 0.2102, 0.1858, 0.6797]]}, "structure_after_r2scan": {"lattice_angstrom": [[9.228, 5.328, 0.0], [-9.228, 5.328, 0.0], [0.0, 0.0, 45.828]], "sites_fractional": [["Si", 0.0, 0.5008, 0.5973], ["Si", 0.164, 0.8331, 0.5977], ["Si", 0.9996, 0.9994, 0.5975], ["Si", 0.1608, 0.3326, 0.5988], ["Si", 0.3329, 0.6636, 0.5981], ["Si", 0.3302, 0.1632, 0.598], ["Si", 0.4964, 0.497, 0.5976], ["Si", 0.6621, 0.8292, 0.5984], ["Si", 0.4979, 0.9984, 0.5973], ["Si", 0.666, 0.3351, 0.598], ["Si", 0.8309, 0.6627, 0.598], ["Si", 0.8319, 0.1691, 0.598], ["C", 0.1675, 0.6675, 0.5849], ["C", 0.3321, 0.9982, 0.5839], ["C", 0.1651, 0.168, 0.5845], ["C", 0.3296, 0.4963, 0.5844], ["C", 0.4983, 0.8321, 0.5843], ["C", 0.4975, 0.3313, 0.5847], ["C", 0.6648, 0.6646, 0.5845], ["C", 0.8303, 0.9992, 0.586], ["C", 0.6647, 0.1666, 0.5849], ["C", 0.833, 0.4991, 0.5838], ["C", 0.9963, 0.8309, 0.5842], ["C", 0.9974, 0.3327, 0.5836], ["Si", 0.1671, 0.667, 0.5433], ["Si", 0.3331, 0.9995, 0.543], ["Si", 0.1666, 0.1675, 0.5433], ["Si", 0.3322, 0.4987, 0.5432], ["Si", 0.4994, 0.8328, 0.5431], ["Si", 0.4993, 0.3329, 0.5433], ["Si", 0.6665, 0.6663, 0.5432], ["Si", 0.8326, 0.9998, 0.5436], ["Si", 0.6665, 0.1669, 0.5433], ["Si", 0.8333, 0.4998, 0.543], ["Si", 0.9991, 0.8325, 0.5431], ["Si", 0.9996, 0.333, 0.5429], ["C", 0.1667, 0.5, 0.5294], ["C", 0.3333, 0.8333, 0.5294], ["C", 0.1667, 1.0, 0.5294], ["C", 0.3333, 0.3333, 0.5294], ["C", 0.5, 0.6667, 0.5294], ["C", 0.5, 0.1667, 0.5294], ["C", 0.6667, 0.5, 0.5294], ["C", 0.8333, 0.8333, 0.5294], ["C", 0.6667, 1.0, 0.5294], ["C", 0.8333, 0.3333, 0.5294], ["C", 0.0, 0.6667, 0.5294], ["C", 0.0, 0.1667, 0.5294], ["Si", 0.1667, 0.5, 0.4881], ["Si", 0.3333, 0.8333, 0.4881], ["Si", 0.1667, 1.0, 0.4881], ["Si", 0.3333, 0.3333, 0.4881], ["Si", 0.5, 0.6667, 0.4881], ["Si", 0.5, 0.1667, 0.4881], ["Si", 0.6667, 0.5, 0.4881], ["Si", 0.8333, 0.8333, 0.4881], ["Si", 0.6667, 1.0, 0.4881], ["Si", 0.8333, 0.3333, 0.4881], ["Si", 0.0, 0.6667, 0.4881], ["Si", 0.0, 0.1667, 0.4881], ["C", 0.1667, 0.6667, 0.4743], ["C", 0.3333, 0.0, 0.4743], ["C", 0.1667, 0.1667, 0.4743], ["C", 0.3333, 0.5, 0.4743], ["C", 0.5, 0.8333, 0.4743], ["C", 0.5, 0.3333, 0.4743], ["C", 0.6667, 0.6667, 0.4743], ["C", 0.8333, 0.0, 0.4743], ["C", 0.6667, 0.1667, 0.4743], ["C", 0.8333, 0.5, 0.4743], ["C", 0.0, 0.8333, 0.4743], ["C", 0.0, 0.3333, 0.4743], ["Si", 0.1667, 0.6667, 0.4331], ["Si", 0.3333, 0.0, 0.4331], ["Si", 0.1667, 0.1667, 0.4331], ["Si", 0.3333, 0.5, 0.4331], ["Si", 0.5, 0.8333, 0.4331], ["Si", 0.5, 0.3333, 0.4331], ["Si", 0.6667, 0.6667, 0.4331], ["Si", 0.8333, 0.0, 0.4331], ["Si", 0.6667, 0.1667, 0.4331], ["Si", 0.8333, 0.5, 0.4331], ["Si", 0.0, 0.8333, 0.4331], ["Si", 0.0, 0.3333, 0.4331], ["C", 1.0, 0.5, 0.4195], ["C", 0.1667, 0.8333, 0.4195], ["C", 0.0, 0.0, 0.4195], ["C", 0.1667, 0.3333, 0.4195], ["C", 0.3333, 0.6667, 0.4195], ["C", 0.3333, 0.1667, 0.4195], ["C", 0.5, 0.5, 0.4195], ["C", 0.6667, 0.8333, 0.4195], ["C", 0.5, 1.0, 0.4195], ["C", 0.6667, 0.3333, 0.4195], ["C", 0.8333, 0.6667, 0.4195], ["C", 0.8333, 0.1667, 0.4195], ["Si", 1.0, 0.5, 0.3782], ["Si", 0.1667, 0.8333, 0.3782], ["Si", 0.0, 0.0, 0.3782], ["Si", 0.1667, 0.3333, 0.3782], ["Si", 0.3333, 0.6667, 0.3782], ["Si", 0.3333, 0.1667, 0.3782], ["Si", 0.5, 0.5, 0.3782], ["Si", 0.6667, 0.8333, 0.3782], ["Si", 0.5, 1.0, 0.3782], ["Si", 0.6667, 0.3333, 0.3782], ["Si", 0.8333, 0.6667, 0.3782], ["Si", 0.8333, 0.1667, 0.3782], ["C", 0.1667, 0.6667, 0.3645], ["C", 0.3333, 0.0, 0.3645], ["C", 0.1667, 0.1667, 0.3645], ["C", 0.3333, 0.5, 0.3645], ["C", 0.5, 0.8333, 0.3645], ["C", 0.5, 0.3333, 0.3645], ["C", 0.6667, 0.6667, 0.3645], ["C", 0.8333, 0.0, 0.3645], ["C", 0.6667, 0.1667, 0.3645], ["C", 0.8333, 0.5, 0.3645], ["C", 0.0, 0.8333, 0.3645], ["C", 0.0, 0.3333, 0.3645], ["H", 0.1667, 0.6667, 0.3411], ["H", 0.3333, 0.0, 0.3411], ["H", 0.1667, 0.1667, 0.3411], ["H", 0.3333, 0.5, 0.3411], ["H", 0.5, 0.8333, 0.3411], ["H", 0.5, 0.3333, 0.3411], ["H", 0.6667, 0.6667, 0.3411], ["H", 0.8333, 0.0, 0.3411], ["H", 0.6667, 0.1667, 0.3411], ["H", 0.8333, 0.5, 0.3411], ["H", 0.0, 0.8333, 0.3411], ["H", 0.0, 0.3333, 0.3411], ["Si", 0.0041, 0.5037, 0.0002], ["Si", 0.17, 0.8327, 0.9999], ["Si", 0.0016, 0.0018, 0.9997], ["Si", 0.171, 0.3358, 0.0004], ["Si", 0.3356, 0.6677, 0.0019], ["Si", 0.3315, 0.1656, 0.999], ["Si", 0.5005, 0.5018, 0.0002], ["Si", 0.6664, 0.8323, 0.0014], ["Si", 0.5004, 1.0, 0.0014], ["Si", 0.6698, 0.337, 0.999], ["Si", 0.8359, 0.666, 0.9993], ["Si", 0.8345, 0.1674, 0.9987], ["C", 0.1692, 0.6676, 0.0145], ["C", 0.3341, 0.0012, 0.0134], ["C", 0.1674, 0.1679, 0.0138], ["C", 0.3349, 0.5013, 0.0146], ["C", 0.501, 0.8339, 0.0151], ["C", 0.5002, 0.3333, 0.0124], ["C", 0.669, 0.6665, 0.0134], ["C", 0.8344, 0.0009, 0.0131], ["C", 0.6684, 0.1687, 0.0127], ["C", 0.8362, 0.5008, 0.0138], ["C", 0.0024, 0.8345, 0.0126], ["C", 0.0018, 0.3342, 0.0125], ["Si", 0.1669, 0.6668, 0.0553], ["Si", 0.3331, 0.0002, 0.0548], ["Si", 0.1668, 0.1669, 0.0548], ["Si", 0.3334, 0.5, 0.0553], ["Si", 0.4999, 0.8332, 0.0556], ["Si", 0.4998, 0.333, 0.0543], ["Si", 0.6671, 0.6663, 0.0548], ["Si", 0.8336, 0.0004, 0.0546], ["Si", 0.6673, 0.1673, 0.0545], ["Si", 0.8338, 0.5, 0.0548], ["Si", 0.0004, 0.8334, 0.0544], ["Si", 0.0, 0.3333, 0.0545], ["C", 0.1667, 0.5, 0.0686], ["C", 0.3333, 0.8333, 0.0686], ["C", 0.1667, 1.0, 0.0686], ["C", 0.3333, 0.3333, 0.0686], ["C", 0.5, 0.6667, 0.0686], ["C", 0.5, 0.1667, 0.0686], ["C", 0.6667, 0.5, 0.0686], ["C", 0.8333, 0.8333, 0.0686], ["C", 0.6667, 1.0, 0.0686], ["C", 0.8333, 0.3333, 0.0686], ["C", 0.0, 0.6667, 0.0686], ["C", 0.0, 0.1667, 0.0686], ["Si", 0.1667, 0.5, 0.1099], ["Si", 0.3333, 0.8333, 0.1099], ["Si", 0.1667, 1.0, 0.1099], ["Si", 0.3333, 0.3333, 0.1099], ["Si", 0.5, 0.6667, 0.1099], ["Si", 0.5, 0.1667, 0.1099], ["Si", 0.6667, 0.5, 0.1099], ["Si", 0.8333, 0.8333, 0.1099], ["Si", 0.6667, 1.0, 0.1099], ["Si", 0.8333, 0.3333, 0.1099], ["Si", 0.0, 0.6667, 0.1099], ["Si", 0.0, 0.1667, 0.1099], ["C", 0.1667, 0.6667, 0.1236], ["C", 0.3333, 0.0, 0.1236], ["C", 0.1667, 0.1667, 0.1236], ["C", 0.3333, 0.5, 0.1236], ["C", 0.5, 0.8333, 0.1236], ["C", 0.5, 0.3333, 0.1236], ["C", 0.6667, 0.6667, 0.1236], ["C", 0.8333, 0.0, 0.1236], ["C", 0.6667, 0.1667, 0.1236], ["C", 0.8333, 0.5, 0.1236], ["C", 0.0, 0.8333, 0.1236], ["C", 0.0, 0.3333, 0.1236], ["Si", 0.1667, 0.6667, 0.1648], ["Si", 0.3333, 0.0, 0.1648], ["Si", 0.1667, 0.1667, 0.1648], ["Si", 0.3333, 0.5, 0.1648], ["Si", 0.5, 0.8333, 0.1648], ["Si", 0.5, 0.3333, 0.1648], ["Si", 0.6667, 0.6667, 0.1648], ["Si", 0.8333, 0.0, 0.1648], ["Si", 0.6667, 0.1667, 0.1648], ["Si", 0.8333, 0.5, 0.1648], ["Si", 0.0, 0.8333, 0.1648], ["Si", 0.0, 0.3333, 0.1648], ["C", 1.0, 0.5, 0.1784], ["C", 0.1667, 0.8333, 0.1784], ["C", 0.0, 0.0, 0.1784], ["C", 0.1667, 0.3333, 0.1784], ["C", 0.3333, 0.6667, 0.1784], ["C", 0.3333, 0.1667, 0.1784], ["C", 0.5, 0.5, 0.1784], ["C", 0.6667, 0.8333, 0.1784], ["C", 0.5, 1.0, 0.1784], ["C", 0.6667, 0.3333, 0.1784], ["C", 0.8333, 0.6667, 0.1784], ["C", 0.8333, 0.1667, 0.1784], ["Si", 1.0, 0.5, 0.2198], ["Si", 0.1667, 0.8333, 0.2198], ["Si", 0.0, 0.0, 0.2198], ["Si", 0.1667, 0.3333, 0.2198], ["Si", 0.3333, 0.6667, 0.2198], ["Si", 0.3333, 0.1667, 0.2198], ["Si", 0.5, 0.5, 0.2198], ["Si", 0.6667, 0.8333, 0.2198], ["Si", 0.5, 1.0, 0.2198], ["Si", 0.6667, 0.3333, 0.2198], ["Si", 0.8333, 0.6667, 0.2198], ["Si", 0.8333, 0.1667, 0.2198], ["C", 0.1667, 0.6667, 0.2335], ["C", 0.3333, 0.0, 0.2335], ["C", 0.1667, 0.1667, 0.2335], ["C", 0.3333, 0.5, 0.2335], ["C", 0.5, 0.8333, 0.2335], ["C", 0.5, 0.3333, 0.2335], ["C", 0.6667, 0.6667, 0.2335], ["C", 0.8333, 0.0, 0.2335], ["C", 0.6667, 0.1667, 0.2335], ["C", 0.8333, 0.5, 0.2335], ["C", 0.0, 0.8333, 0.2335], ["C", 0.0, 0.3333, 0.2335], ["H", 0.1667, 0.6667, 0.2569], ["H", 0.3333, 0.0, 0.2569], ["H", 0.1667, 0.1667, 0.2569], ["H", 0.3333, 0.5, 0.2569], ["H", 0.5, 0.8333, 0.2569], ["H", 0.5, 0.3333, 0.2569], ["H", 0.6667, 0.6667, 0.2569], ["H", 0.8333, 0.0, 0.2569], ["H", 0.6667, 0.1667, 0.2569], ["H", 0.8333, 0.5, 0.2569], ["H", 0.0, 0.8333, 0.2569], ["H", 0.0, 0.3333, 0.2569], ["Ta", 0.5349, 0.5761, 0.8342], ["O", 0.8238, 0.6422, 0.6337], ["O", 0.4618, 0.7876, 0.6829], ["O", 0.1583, 0.8448, 0.6332], ["O", 0.5041, 0.953, 0.8664], ["Ta", 0.9236, 0.5135, 0.7223], ["O", 0.1393, 0.0163, 0.9061], ["O", 0.179, 0.8172, 0.9643], ["O", 0.5076, 0.0521, 0.8155], ["Ta", 0.9819, 0.339, 0.6576], ["O", 0.2001, 0.5263, 0.9192], ["O", 0.7658, 0.0607, 0.818], ["O", 0.1057, 0.5201, 0.7034], ["O", 0.3107, 0.3217, 0.9159], ["O", 0.2968, 0.3412, 0.7371], ["O", 0.6069, 0.599, 0.7952], ["O", 0.6606, 0.6995, 0.7368], ["O", 0.0239, 0.1887, 0.9161], ["O", 0.6686, 0.659, 0.6778], ["O", 0.3029, 0.9601, 0.6816], ["O", 0.3663, 0.1567, 0.7264], ["Ta", 0.4997, 0.655, 0.6585], ["O", 0.6711, 0.3509, 0.6335], ["O", 0.3397, 0.669, 0.9652], ["Ta", 0.6763, 0.1032, 0.8482], ["O", 0.8376, 0.1697, 0.9628], ["O", 0.053, 0.267, 0.8208], ["O", 0.9268, 0.8226, 0.7412], ["O", 0.0052, 0.654, 0.9147], ["O", 0.8477, 0.4071, 0.6783], ["Ta", 0.4837, 0.2223, 0.8265], ["Ta", 0.3435, 0.4855, 0.9363], ["Ta", 0.7898, 0.1273, 0.7174], ["O", 0.8468, 0.3547, 0.9178], ["Ta", 0.4089, 0.7069, 0.878], ["O", 0.1914, 0.3449, 0.9643], ["Ta", 0.9358, 0.0457, 0.8064], ["O", 0.1353, 0.3366, 0.6349], ["O", 0.0703, 0.6482, 0.7497], ["Sr", 0.9497, 0.7732, 0.8687], ["O", 0.8613, 0.6208, 0.6972], ["Sr", 0.5575, 0.8325, 0.7759], ["O", 0.6698, 0.9963, 0.9181], ["Sr", 0.1892, 0.2277, 0.8657], ["O", 0.1202, 0.4073, 0.7589], ["O", 0.7873, 0.9539, 0.7012], ["Ta", 0.4682, 0.9592, 0.6732], ["O", 0.8416, 0.3202, 0.7322], ["Ta", 0.7348, 0.4965, 0.6637], ["O", 0.8357, 0.6543, 0.964], ["Ta", 0.2489, 0.5025, 0.7255], ["O", 0.4972, 0.9829, 0.9657], ["Ta", 0.1487, 0.4377, 0.7989], ["O", 0.3586, 0.5213, 0.8681], ["O", 0.8405, 0.19, 0.6345], ["O", 0.6965, 0.521, 0.9098], ["O", 0.2114, 0.9434, 0.7705], ["Ta", 0.8237, 0.8007, 0.706], ["Ta", 0.159, 0.1315, 0.9363], ["O", 0.3193, 0.7973, 0.8002], ["Ta", 0.7708, 0.6777, 0.7673], ["O", 0.5584, 0.3748, 0.6852], ["O", 0.0953, 0.1236, 0.7776], ["Ta", 0.1606, 0.6733, 0.9364], ["Ta", 0.8068, 0.5047, 0.9356], ["O", 0.3496, 0.6546, 0.6335], ["O", 0.1363, 0.8355, 0.829], ["O", 0.3667, 0.6693, 0.7422], ["O", 0.49, 0.6773, 0.9166], ["O", 0.924, 0.6988, 0.7951], ["O", 0.3093, 0.1525, 0.9634], ["O", 0.6151, 0.091, 0.698], ["O", 0.2546, 0.7187, 0.8612], ["O", 0.6818, 0.3541, 0.9636], ["O", 0.4472, 0.3667, 0.8409], ["O", 0.8153, 0.1587, 0.8768], ["O", 0.0711, 0.5558, 0.8063], ["O", 0.4962, 0.5048, 0.6337], ["O", 0.7553, 0.0537, 0.7535], ["O", 0.0197, 0.5237, 0.9643], ["O", 0.4847, 0.5067, 0.9646], ["O", 0.9654, 0.2338, 0.6922], ["Ta", 0.265, 0.1321, 0.7618], ["O", 0.3331, 0.0829, 0.8482], ["O", 0.0105, 0.0133, 0.9639], ["Ta", 0.3718, 0.3056, 0.701], ["O", 0.5402, 0.7586, 0.8459], ["O", 0.0052, 0.8949, 0.6851], ["O", 0.648, 0.8282, 0.9659], ["O", 0.3395, 0.529, 0.8083], ["Ta", 0.1551, 0.9928, 0.6576], ["Ta", 0.8483, 0.1844, 0.9208], ["O", 0.5038, 0.9982, 0.6336], ["O", 0.784, 0.5223, 0.7498], ["O", 0.7036, 0.6324, 0.8517], ["Ta", 0.3276, 0.8884, 0.8358], ["O", 0.6408, 0.8088, 0.6341], ["O", 0.9934, 0.9987, 0.8396], ["O", 0.0046, 0.4982, 0.6328], ["O", 0.3653, 0.492, 0.6906], ["O", 0.8122, 0.8699, 0.7889], ["O", 0.668, 0.2786, 0.8446], ["Ta", 0.1092, 0.7381, 0.7868], ["O", 0.3169, 0.1438, 0.633], ["Ta", 0.5241, 0.858, 0.9408], ["O", 0.4177, 0.2321, 0.7878], ["O", 0.3472, 0.8081, 0.9163], ["O", 0.0146, 0.0013, 0.6329], ["O", 0.2165, 0.1777, 0.6802]]}, "definitions": "The barrier for holes is the channel's valence edge less the insulator's, and that for electrons is the insulator's conduction edge less the channel's. By our own rule, the glass's valence edge passes over one filled level for every 20 anions, which in oxides usually puts it 0.2 to 0.7 eV under the highest, and with nitrogen can put it further. Its conduction edge passes over up to as many empty levels that are spread over fewer than ten atoms.", "run_times": ["r²SCAN and HSE06 on the channel's crystal (8 atoms): 8 s on 16 vCPUs (Intel Xeon).", "melt, quench and vibrations of the glass with PET-MAD, 6 runs (97 atoms): 2,061 to 2,220 s each on 4 vCPUs (AMD EPYC).", "r²SCAN relaxation of the glass in the DFT code, 6 runs (97 atoms): 237 to 556 s each on 16 vCPUs (AMD EPYC, Intel Xeon).", "levels of the glass in the DFT code, once with HSE06 and twice with dielectric-dependent PBE0, 6 runs (97 atoms): 220 to 418 s each on 16 vCPUs (AMD EPYC, Intel Xeon).", "melt and quench of the insulator on the channel with PET-MAD, 10 runs (277 atoms): 1,238 to 3,341 s each on 16 vCPUs (AMD EPYC).", "r²SCAN relaxation of the stack in the DFT code, 10 runs (373 atoms): 263 to 533 s each on 16 vCPUs (AMD EPYC, Intel Xeon)."]}